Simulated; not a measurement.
{"formula": "C16H24Cl4CuN2", "space_group": "C2", "property": "band gap", "method": {"name": "HSE06, without phonons or spin–orbit coupling", "program": "dft", "known_error": "In our tests on 44 magnetic insulators of 3d metals, HSE06 missed the measured gap, mostly an edge of absorption, by 0.7 eV on average, and was usually too wide."}, "notes": ["The least direct gap is taken within one spin.", "Excitations within a partly filled d shell can absorb light far below this gap.", "Coordinates of k are in the reciprocal axes of the conventional cell.", "The remaining notes are on the crystal's structure and ground state.", "r²SCAN binds monovalent Cu in halides too weakly against divalent Cu and the metal, by 0.3 to 0.5 eV for each Cu atom in our tests against measurement. So it makes the real CuCl, CuBr and CuI unstable, and halides with less Cu too stable.", "r²SCAN+rVV10 can choose the wrong magnetic order, or give one to a crystal that really has none."], "caution": "The crystal's structure or ground state is in some doubt; see the notes after the results.", "structure": {"cell": {"a": 10.096, "b": 7.135, "c": 13.676, "beta": 95.25}, "sites": [["N", "4c", 0.1578, 0.0113, 0.1363], ["H", "4c", -0.0056, 0.8247, 0.3449], ["H", "4c", 0.0207, 0.0655, 0.2366], ["H", "4c", 0.0189, 0.2391, 0.5946], ["H", "4c", 0.0861, 0.5813, 0.4615], ["H", "4c", 0.1143, 0.8833, 0.118], ["H", "4c", 0.1089, 0.4796, 0.7119], ["H", "4c", 0.12, 0.1062, 0.0842], ["H", "4c", 0.1279, 0.3659, 0.2118], ["H", "4c", 0.1699, 0.3002, 0.3355], ["H", "4c", 0.1714, 0.0381, 0.508], ["H", "4c", 0.2128, 0.7724, 0.7516], ["H", "4c", 0.2582, 1.0012, 0.1299], ["Cu", "2a", 0, 0.4488, 0], ["C", "4c", 0.1013, 0.8063, 0.3586], ["C", "4c", 0.1257, 0.2581, 0.6075], ["C", "4c", 0.129, 0.0664, 0.2381], ["C", "4c", 0.1525, 0.6701, 0.4242], ["C", "4c", 0.1765, 0.3946, 0.6731], ["C", "4c", 0.1817, 0.2632, 0.2595], ["C", "4c", 0.1861, 0.9198, 0.3095], ["C", "4c", 0.2108, 0.1456, 0.5586], ["Cl", "4c", 0.0323, 0.6602, 0.8828], ["Cl", "4c", 0.1233, 0.2285, 0.9313]], "relaxed_in": "r²SCAN+rVV10", "starting_structure": "a measured one from the Crystallography Open Database"}, "values": {"band_gap_eV": 2.96, "gap_type": "between opposite spins", "valence_top_at": "zone-boundary point k = (1, 0, 0)", "conduction_bottom_at": "zone-boundary point k = (0.5, 0.5, 0)", "least_direct_gap_eV": 3.36, "least_direct_gap_at": "zone-boundary point k = (0, 0, 0.5)", "sizes_of_the_largest_moments_within_atomic_spheres_μB": {"Cu": 0.64}}, "measured": ["Measured: optical gap 2.53 eV (ligand-to-metal charge-transfer edge)."], "ground_state": {"method": "r²SCAN+rVV10", "program": "dft", "energy_above_hull_meV_per_atom": 104, "band_gap_eV": 1.29, "magnetic_order": "ferromagnetic", "kind_of_order_is_decided_in_this_method": false}, "notes_on_the_results": {"notes": ["The valence top is in the majority spin, and the conduction bottom in the other.", "The remaining notes are on the crystal's structure and ground state.", "Its volume ends 7% smaller than in the measured structure from which it began. The calculation leaves out thermal and zero-point expansion.", "The magnetic order is undecided, since the lowest states are too close to rank with confidence.", "The gap depends on the order: in r²SCAN+rVV10 and on the same k-points, another state, with opposed spins and no net moment, has a gap that is 0.06 eV wider."]}, "run_times": {"this_property": ["HSE06 single point with band energies (47 atoms, 18 k-points, bands at 6 k-points, spin-polarised): 1.9 min on 16 vCPUs (Intel Xeon)."]}}